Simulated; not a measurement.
{"formula": "La2Pd2In", "space_group": "P4/mbm", "property": "surface energy and work function", "of": {"face": "(1 0 0)", "terminations": ["In, with Pd at 1.01 Å beneath it as cut", "Pd, with La at 0.39 Å beneath it as cut"]}, "method": {"name": "r²SCAN on a slab", "program": "dft", "known_error": "In our r²SCAN tests, work functions were 0.2 eV too low on average and up to 0.7 (37 faces of 16 crystals), and five elements' mean surface energies within 21% of measurement; compounds' are untested."}, "notes": ["The surface stress is rough: in our test on one face of a metal, it went from 0.8 to 1.9 N/m with the mesh and the thickness.", "The slab's two sides differ, so its energy and stress are their means, and any pair of numbers is in the order of the terminations.", "The slab is bare and stoichiometric. A learned potential (PET-OMat) chose its cut and starting positions, from which r²SCAN relaxed it, with its middle held. A reconstruction may have been missed, and no other thickness was tried."], "caution": "The crystal's structure or ground state is in some doubt; see the notes after the results.", "structure": {"cell": {"a": 7.924, "c": 3.959}, "sites": [["La", "4g", 0.1768, 0.6768, 0], ["Pd", "4h", 0.3725, 0.8725, 0.5], ["In", "2b", 0, 0, 0.5]], "relaxed_in": "r²SCAN", "starting_structure": "a calculated one from the Materials Project", "slab": {"atoms": 20, "thickness_A": 15.8, "surface_cell": {"a": 3.96, "b": 7.92, "gamma": 90.0}}}, "values": {"mean_surface_energy_J_per_m2": 1.09, "work_function_eV": [3.89, 3.35], "mean_tensile_surface_stress_averaged_over_directions_N_per_m": 0.4, "outer_atoms_move_out_from_slab_middle_A": [{"In": -0.28}, {"Pd": -0.17}]}, "ground_state": {"method": "r²SCAN", "program": "dft", "energy_above_hull_meV_per_atom": 0, "magnetic_order": "none"}, "notes_on_the_results": {"notes": ["The cut breaks 12.8 La–In (3.53 Å), 12.8 La–Pd (3.14 Å), 6.4 Pd–In (3.12 Å), 3.2 La–La (3.96 Å) and 3.2 Pd–Pd (2.86 Å) bonds per nm², for the two new faces together.", "Another cut of this face gives 1.07 J/m².", "The remaining notes are on the crystal's structure and ground state.", "Learned potentials relaxed some other structures of this formula and put them higher, and DFT didn't calculate them, so one may still be lower."]}, "run_times": {"this_property": ["The learned potential PET-OMat, first guess at the structure, which DFT may not use (10 atoms): 12 s on 4 vCPUs (AMD EPYC).", "The learned potential PET-OMat, screening and relaxations of candidate slabs, 3 runs (at most 112 atoms): from 41 s (1 face) to 2.8 min (10 faces) on 16 vCPUs (AMD EPYC), summing to 4.8 min.", "r²SCAN relaxation in a fixed cell, 5 runs (cell with vacuum): from 67 s (30 atoms, 40 k-points, 4 steps) to 2.6 min (60 atoms, 20 k-points, 5 steps) on 16 vCPUs (AMD EPYC), summing to 7.4 min.", "r²SCAN single point, 10 runs: from 21 s (10 atoms, 882 k-points) to 2.0 min (60 atoms, 35 k-points, cell with vacuum) on 16 vCPUs (AMD EPYC), summing to 8.2 min.", "Together these used 5.5 vCPU-hours.", "These runs were for 5 cuts of its faces together."]}}